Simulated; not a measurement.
{"formula": "LiPtF6", "space_group": "R-3", "property": "Bader charges", "method": {"name": "r²SCAN, with Bader's analysis of the density", "program": "our DFT code", "known_error": "In our tests on over 100 crystals, our DFT code's and VASP's mean charges of an element differed by 0.01 e in the median, and by about 0.3 e at most, in perchlorates, where our DFT code's match a calculation with all the electrons."}, "notes": ["A Bader charge is not an oxidation state: in a salt it's usually smaller, and in an alloy it also counts how the atoms share the space.", "Our own script averages the atoms' charges, and gives any maximum of the density on a bond between two like atoms of a non-metal or metalloid to those atoms.", "Electrons between the atoms, as in an electride, count as an atom's unless the density has a maximum there.", "The values leave out spin–orbit coupling.", "The remaining notes are on the crystal's structure and ground state.", "The ground state's two gaps alone don't show whether spin–orbit coupling has inverted the bands.", "Without a U, r²SCAN can turn an insulating oxide or halide with moments into a metal.", "The magnetic orders were compared without spin–orbit coupling, which is strong on Pt, and can change which is lowest.", "r²SCAN can give a metal moments that are too large, or that the real one lacks, and can choose the wrong order."], "caution": "The crystal's structure or ground state is in some doubt; see the notes after the results.", "values": {"mean_charges_e": {"Li": 0.93, "Pt": 2.33, "F": -0.54}, "mean_basin_volumes_Å3": {"Li": 3.0, "Pt": 11.1, "F": 13.7}}, "structure": {"cell": {"a": 4.962, "c": 13.533}, "sites": [["Li", "3a", 0, 0, 0], ["Pt", "3b", 0, 0, 0.5], ["F", "18f", 0.0128, 0.3665, 0.2483]], "relaxed_in": "r²SCAN", "starting_structure": "a calculated one from the Materials Project"}, "ground_state": {"method": "r²SCAN", "program": "our DFT code", "energy_above_hull_meV_per_atom": 0, "magnetic_order": "ferromagnetic"}, "notes_on_the_results": {"notes": ["The remaining notes are on the crystal's structure and ground state.", "The Pt ions lie on a symmetry axis and, by a rough count from the net moment, may have their d level partly filled. Uniform strains that split it led to no clearly lower state, but no run started from a Jahn–Teller distortion that alternates from ion to ion. So r²SCAN could have missed a gap that needs such a distortion, or an order of the orbitals or charges.", "Spin–orbit coupling takes the ground state's largest spin moment from 0.37 to 0.21 μB."]}, "run_times": {"this_property": ["Our DFT code, r²SCAN single point with Bader charges (8 atoms, 10×10×10 k-mesh, spin-polarised): 20 s on 16 vCPUs (AMD EPYC)."]}}